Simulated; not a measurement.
{"property": "adsorption energy", "adsorbate": "SiMe3Cl", "adsorbate_name": "chlorotrimethylsilane", "adsorbate_formula": "C3H9ClSi", "surface": "bare NiAl(110)", "series": ["Adsorption of trimethylsilyl compounds, Me3SiX, on bare NiAl(110), changing the group X", "Adsorption of the methylchlorosilanes on bare NiAl(110), changing the number of Cl", "Adsorption of SiMe3Cl on bare silicides and aluminides, changing the compound"], "definition": "The energy of the slab with one adsorbate, less those of the relaxed clean slab and the free adsorbate, so that a negative one means binding. It has no zero-point, thermal or spin–orbit term.", "method": "Plane-wave PAW DFT, with a dipole correction and Gaussian smearing of 0.2 eV, extrapolated to none. r²SCAN+rVV10 relaxed the slabs at a cutoff of 570 eV with a shifted 2×2 mesh, and their energies are single points with a Γ-centred 3×3 mesh. rev-vdW-DF2 and vdW-DF2 each relaxed the lowest structure and its references again, with no search of its own (so a looser form may be lower in it) and with the slab scaled to its own lattice, at 510 eV (570 for vdW-DF2). The free adsorbate is in a box, at Γ with 0.01 eV of smearing, relaxed from a conformer that the learned potential OrbMol chose. The DFT code's cutoffs are the middle of a smooth edge, and its single points have its search for lower electronic states. The slab's runs have no spin.", "slab": "The slab was cut from the bulk crystal, with 4 atomic layers. The lowest 2 are held at the bulk's places. Its cell has 32 Ni and 32 Al, and one adsorbate on one side, which is 1.08 per nm².", "search": "The learned potential PET-MAD with D3 and another learned potential proposed poses from 240 starts and 48 further moves. DFT took a few steps in 10 trials, and went on to relax 4. The search was for the whole molecule, and didn't look for its reactions, whose products may lie much lower. Starts were put in contact, so a barrier may lie between the gas and a structure here.", "known_errors": "Against 16 measured energies of NH₃ and small organic molecules on Cu, Ag, Au and Pt, r²SCAN+rVV10 failed our check. It missed them by 0.22 eV on average (31% of their mean), always binding too strongly, and changes between like cases by 0.22 eV (42%). The other methods' errors in the energies were 11% in rev-vdW-DF2, 34% in vdW-DF2 and 55% in RPBE (4 cases). None of those adsorbates had Cl or Si. Against the RPA on its own structures, on Cu, Ru, Mo and TiN, r²SCAN+rVV10 bound molecules more strongly by 0.42 eV on average (44%, in 38 cases), and atoms and radicals by 0.45 eV (12%, in 17). rev-vdW-DF2 did so by 21% and 13%. In 70 random cases, two searches that were at least as thorough as this one differed by over 0.05 eV in five (by up to 1.2 eV, or about 50%), and in a sixth only one of them found a minimum with the molecule whole. So a lower structure is missed in a few per cent or more. In 25 cases, 1.3 to 2 times the area moved the energy by 0.02 eV on average (1%), and 0.19 at most. On ten metallic faces two more held layers moved CO's and O's energies by 0.06 eV on average (2%), and by 0.13 at most.", "adsorption_energy_eV": {"r²SCAN+rVV10": -0.43, "rev-vdW-DF2": -0.42, "vdW-DF2": -0.38}, "agreement": "The 3 functionals agree on the sign. They span 0.05 eV, or 12% of r²SCAN+rVV10's value.", "in_r²SCAN+rVV10": {"geometry": {"about": "A bond here is a distance within 0.4 Å of the sum of two covalent radii, or 0.3 Å with H.", "binding": "No atom of it is within bonding distance of the surface, and it has no ordinary hydrogen bond.", "pair_that_comes_nearest_to_a_bond_ang": {"adsorbate Cl to surface Al": 3.19}, "height_of_its_lowest_Cl_over_the_outermost_Al_and_Ni_ang": 3.28, "its_most_changed_bonds_free_and_adsorbed_ang": {"Si–Cl": [[2.081, 2.104]]}, "largest_move_in_the_slab_but_for_H_ang": {"Al": 0.04}, "shortest_distance_to_its_periodic_images_ang": 6.1}, "parts_of_the_energy_eV": {"straining_the_slab": 0.0, "straining_the_adsorbate": 0.01, "between_its_periodic_images_without_the_slab": -0.01, "joining_the_two_in_those_shapes": -0.43}, "rVV10's_term_within_the_whole_eV": -0.3, "bader_charges_e": {"net_on_the_adsorbate's_atoms": -0.05}, "dipole_of_the_free_adsorbate_debye": 2.26, "work_function_clean_and_covered_eV": [4.87, 4.13], "structure": {"about": "In Å, from the slab's nearest atom, with z along the outward normal.", "cell_ang": [[11.43, 0.0, 0.0], [-5.715, 8.082, 0.0], [0.0, 0.0, 27.0]], "adsorbate": ["Si -1.41 -0.69 4.45", "C 0.15 0.20 3.96", "H 0.21 1.17 4.46", "H 1.04 -0.38 4.22", "H 0.16 0.37 2.88", "C -1.40 -1.16 6.25", "H -1.39 -0.26 6.88", "H -2.29 -1.74 6.51", "H -0.52 -1.76 6.50", "C -2.94 0.23 3.97", "H -3.84 -0.32 4.24", "H -2.97 1.21 4.47", "H -2.96 0.40 2.89", "Cl -1.43 -2.50 3.38"], "nearest_atoms_of_the_slab": ["Ni 0.00 0.00 0.00", "Ni -2.85 0.00 0.00", "Al -1.42 -2.02 0.23", "Al 1.44 2.02 0.19", "Al -4.28 2.02 0.19", "Al -1.42 2.03 0.18", "Al 1.43 -2.02 0.19", "Al -4.28 -2.02 0.19", "Ni 2.86 0.00 0.00", "Ni -2.85 -4.04 -0.01"]}}, "as_the_other_functionals_relaxed_it": {"rev-vdW-DF2": {"lattice_longer_by_percent": 0.8, "distance_from_its_Cl_to_Al_ang": 3.14}, "vdW-DF2": {"lattice_longer_by_percent": 2.8, "distance_from_its_Cl_to_Al_ang": 3.6}}, "orbital_levels_from_the_vacuum_eV": {"about": "An empty level within 1.2 eV of the vacuum is left out.", "r²SCAN+rVV10": {"free_adsorbate": {"highest_filled": -7.3}}}, "runs_below": "They are those on the slab with its adsorbate, and any that ran out of memory. The references' had like inputs, and are left out with their warnings. The first steps were stopped after six on purpose, which the DFT code can call a failure.", "run_times": ["relaxations with a learned potential, and not DFT (78 atoms): 26 s on one shared H100.", "search for poses with the learned potential PET-MAD-S 1.6.0 and D3 (78 atoms): 684 s on 16 vCPUs (AMD EPYC).", "r²SCAN+rVV10 first steps from several poses in the DFT code, 3 runs (78 atoms): 281 to 1,503 s each on 8 vCPUs (AMD EPYC, Intel Xeon).", "r²SCAN+rVV10 relaxation, 4 runs (78 atoms): 100 to 570 s each on 8 vCPUs (AMD EPYC, Intel Xeon).", "r²SCAN+rVV10 single point (78 atoms): 471 s on 8 vCPUs (AMD EPYC).", "rev-vdW-DF2 relaxation (78 atoms): 63 s on 8 vCPUs (AMD EPYC).", "rev-vdW-DF2 single point (78 atoms): 57 s on 8 vCPUs (AMD EPYC).", "vdW-DF2 relaxation (78 atoms): 372 s on 8 vCPUs (AMD EPYC).", "vdW-DF2 single point (78 atoms): 68 s on 8 vCPUs (AMD EPYC)."]}